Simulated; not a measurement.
{"formula": "NaH3Se2O6", "space_group": "P2_1/c", "property": "the band gap in the modified Becke–Johnson potential, a semilocal stand-in for a hybrid", "method": {"name": "the mBJ potential, starting from the crystal as relaxed in r²SCAN", "program": "VASP 6.6.1", "run_in": "mBJ", "in_general": "Tran and Blaha's potential (2009) is made for gaps. It is self-consistent on the ground state's structure and magnetic order, without spin–orbit coupling. In our tests against measured gaps, it erred by 0.2 eV without bias for 29 common s–p semiconductors, where r²SCAN was 0.55 too low. mBJ averaged 0.7 too low for wide-gap insulators, 0.4 for empty d shells and 1.3 for copper(I). Open d shells can be far off. VASP gives the potential and its levels, and our own scripts find the band edges.", "caveats": ["The authors of mBJ fitted its two parameters to the measured band gaps of 23 solids, and this crystal may have been among them.", "In the real crystal, each H lies in one of two places at random. Here a third of them lie midway between those places, and the rest in one of them."]}, "values": {"band_gap_in_mBJ_in_eV": 5.73, "excess_of_the_least_direct_gap_over_the_band_gap_in_mBJ_in_eV": 0.13}, "structure": {"cell": {"a": 5.804, "b": 4.853, "c": 11.564, "beta": 118.19}, "sites": [["Na", "2a", 0, 0, 0], ["H", "2b", 0.5, 0, 0], ["H", "4e", 0.2774, 0.0424, 0.6653], ["Se", "4e", 0.3274, 0.6195, 0.832], ["O", "4e", 0.1463, 0.7089, 0.1936], ["O", "4e", 0.332, 0.6741, 0.4531], ["O", "4e", 0.3519, 0.2099, 0.6415]], "relaxed_in": "r²SCAN", "starting_structure": "a calculated one from the Materials Cloud three-dimensional crystals database, as copied in the data set Massive Atomic Diversity"}, "notes_on_the_results": {"notes": ["Band gap in mBJ, by VASP, on the structure that r²SCAN gave: 5.73 eV, indirect, from the zone-boundary point k = (0, 0.5, 0.5) to a point near k = (0.5, 0.14, 0). The least direct gap is 5.85 eV, at a point near k = (0.5, 0.21, 0). Here k is in the reciprocal axes of the conventional cell.", "The potential's strength c, which follows from the cell's mean of |∇ρ|/ρ, is 1.47. Becke and Johnson's own potential has c = 1.", "Band gap in r²SCAN itself, by our DFT code in the ground state: 4.75 eV, indirect, from the zone-boundary point k = (0, 0.5, 0.5) to a point near k = (0.5, 0.2, 0)."]}, "run_times": {"this_calculation": ["VASP, mBJ ground state and band-edge search (24 atoms, 36 k-points): 3.5 min on 16 vCPUs (AMD EPYC)."]}}